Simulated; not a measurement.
{"formula": "Zr5Pt", "space_group": "P4/mmm", "property": "relaxed structure and formation energy", "method": {"name": "r²SCAN", "program": "dft", "known_error": "On alloys and other crystals with few anions or none in our tests, it missed measured formation enthalpies by 0.05 eV per atom and volumes by 1.5% on average. Its competing phases and elements may have used any of our builds. Put on one zero, their energies agreed within 0.13 meV per atom in nine of ten, but about one magnetic run in fifty ended in another state."}, "notes": ["A learned potential took the relaxation's first steps, and DFT finished it. No distortion of lower symmetry was looked for, except any that an order of spins or orbitals brings, so the crystal may be unstable against one.", "The values with spin–orbit coupling rest on a further run, with no atom moved. All the others leave it out.", "The hull is built from a list of measured and predicted phases of these elements, in the same method. Most of those were relaxed by a learned potential and then loosely by DFT, which in a few left the potential's cell as it was.", "In our tests the cohesive energies of 22 transition metals missed by 0.4 eV per atom on average, and a compound carries its elements' errors in proportion.", "The states at the Fermi level are averaged over about 0.1 eV.", "A label such as Zr1 counts that element's sites, in the structure's order.", "The formation energy is relative to ω-Zr (lower in r²SCAN than its usual form) and fcc Pt.", "Our list of phases has no other structure of this formula, so none was compared."], "values": {"formation_energy_eV_per_atom": -0.347, "energy_above_hull_meV_per_atom": 73, "cohesive_energy_eV_per_atom": 6.04, "band_gap_eV": 0.0, "states_at_fermi_level_per_eV_per_atom": 1.09, "unenhanced_sommerfeld_coefficient_mJ_per_K2_per_mol_of_atoms": 2.57, "density_g_per_cm3": 8.32, "volume_Å3_per_atom": 21.66, "magnetic_order": "none", "formation_energy_with_spin_orbit_eV_per_atom": -0.341, "band_gap_with_spin_orbit_eV": 0.0, "states_at_fermi_level_with_spin_orbit_per_eV_per_atom": 1.08, "dimensions_of_bonding": 3, "is_polar": false, "nearest_neighbours_Å": {"Zr–Pt": 2.88, "Zr–Zr": 3.13}, "neighbours": {"Zr1": "12 Zr (8 at 3.19 and 4 at 3.33 Å) [cuboctahedron]", "Zr2": "4 Pt at 2.88 Å and 9 Zr (4 at 3.13, 1 at 3.31 and 4 at 3.33 Å)", "Zr3": "12 Zr (4 at 3.13, 4 at 3.19 and 4 at 3.33 Å)", "Pt": "8 Zr at 2.88 Å and 4 Pt at 3.33 Å"}, "lowest_mixture_of_other_formulas": [{"formula": "Zr3Pt", "space_group": "I-42m", "share_of_atoms": 0.667, "formation_energy_eV_per_atom": -0.63, "structure_is_from": "our own calculations"}, {"formula": "Zr", "share_of_atoms": 0.333}], "energy_above_that_mixture_meV_per_atom": 73}, "structure": {"cell": {"a": 3.329, "c": 11.725}, "sites": [["Zr", "1a", 0, 0, 0], ["Zr", "2g", 0, 0, 0.359], ["Zr", "2h", 0.5, 0.5, 0.1832], ["Pt", "1d", 0.5, 0.5, 0.5]], "relaxed_in": "r²SCAN", "before_relaxation": {"source": "a calculated one from the Alexandria database", "space_group": "P4/mmm", "cell": {"a": 3.348, "c": 11.604}, "sites": [["Zr", "1a", 0, 0, 0], ["Zr", "2g", 0, 0, 0.3565], ["Zr", "2h", 0.5, 0.5, 0.1806], ["Pt", "1d", 0.5, 0.5, 0.5]]}}, "notes_on_the_results": {"notes": ["The relaxed crystal is itself among the listed phases, one from Alexandria.", "No lower state came from starting with parallel or opposed spins."]}, "run_times": {"relaxation_and_ground_state": ["The learned potential PET-MAD, first guess at the structure, which DFT may not use (6 atoms): 14 s on 4 vCPUs (Intel Xeon).", "r²SCAN single point, 18 runs: from 7 s (6 atoms, 256 k-points, light settings) to 27 s (12 atoms, 128 k-points, spin-polarised, light settings) on 4 vCPUs (AMD EPYC), summing to 4.5 min.", "r²SCAN relaxation (6 atoms, 288 k-points, 6 steps): 17 s on 4 vCPUs (AMD EPYC).", "r²SCAN single point with band energies (6 atoms, 324 k-points, bands at 164 k-points): 13 s on 4 vCPUs (AMD EPYC).", "r²SCAN single point with density of states (6 atoms, 144 k-points, 1,152-point k-mesh for the density of states): 13 s on 4 vCPUs (AMD EPYC).", "r²SCAN+SOC single point with density of states (6 atoms, 144 k-points, 1,152-point k-mesh for the density of states): 18 s on 16 vCPUs (AMD EPYC).", "Together these used 27 vCPU-minutes."]}}